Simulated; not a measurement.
{"formula": "AgNi(SO4)2", "space_group": "P-1", "property": "magnetic ground state among collinear orders", "method": {"name": "r²SCAN+U (U = 2.4 eV on Ni)", "program": "dft", "known_error": "On oxides and halides with a U in our tests, it told rightly whether a magnet has a net moment or is an antiferromagnet in 158 of 184, missed measured ordered moments by 0.3 μB on average, and gave an order to 10 of 11 that really have none. Its competing phases and elements may have used any of our builds. Put on one zero, their energies agreed within 0.13 meV per atom in nine of ten, but about one magnetic run in fifty ended in another state."}, "notes": ["The moments are spins alone, and a site's is that within a sphere whose radius is about 0.4 of its atom's shortest bond.", "A label such as O4 counts that element's sites, in the structure's order.", "In our tests on oxides of divalent Mn or Ni, the gap in r²SCAN with a U was mostly too narrow, by up to 1.8 eV."], "caution": "Some of these results are doubtful; see the notes after them.", "structure": {"cell": {"a": 4.805, "b": 8.268, "c": 8.412, "alpha": 114.94, "beta": 96.77, "gamma": 91.2}, "sites": [["Ag", "2i", 0.1608, 0.2052, 0.0074], ["Ni", "2i", 0.2219, 0.7236, 0.4522], ["S", "2i", 0.2369, 0.028, 0.306], ["S", "2i", 0.3283, 0.5335, 0.742], ["O", "2i", 0.0239, 0.4976, 0.745], ["O", "2i", 0.0943, 0.1877, 0.3985], ["O", "2i", 0.0984, 0.8644, 0.3033], ["O", "2i", 0.1979, 0.9889, 0.1095], ["O", "2i", 0.3696, 0.6192, 0.6258], ["O", "2i", 0.4392, 0.6613, 0.9298], ["O", "2i", 0.4616, 0.9509, 0.6339], ["O", "2i", 0.47, 0.3676, 0.6956]], "relaxed_in": "r²SCAN+U (U = 2.4 eV on Ni)", "starting_structure": "a calculated one from the Alexandria database"}, "values": {"magnetic_order": "antiferromagnetic", "kind_of_order_is_decided_in_this_method": true, "net_moment_μB_per_formula_unit": 0.0, "site_moments_μB": {"Ag": [0.28, -0.28], "Ni": [1.72, -1.72], "O4": [0.03, -0.03], "O6": [0.09, -0.09], "O7": [0.04, -0.04]}}, "ground_state": {"method": "r²SCAN+U", "program": "dft", "energy_above_hull_meV_per_atom": 44}, "notes_on_the_results": {"notes": ["By their coarse meshes of k-points, the list's energies can be several meV off.", "The crystal's relaxation began in space group R-3 with 12 atoms in the primitive cell, and didn't keep that symmetry.", "The crystal lies 44 meV per atom above another structure of this formula, one from our own calculations in space group P-1 too but with its atoms arranged differently.", "Spins are parallel out to 4.63 Å, and opposed in all of the Ni–Ni pairs at 4.81 Å and in half at 4.88 Å. The spins form (1 0 −1) layers 2.0 to 2.3 Å apart, two up and two down.", "This is the lowest state found from 22 collinear starts. The list's distances and energies, per Ni, are from rougher runs with fewer k-points, on one structure from earlier in the search, far from the final one. With the two compared states relaxed and with the full k-points, this state lies 219 meV per Ni below the state whose large Ni spins are parallel. The list leaves out further states, from −28 up.", "This order ends lower than in the list, after a relaxation that shifts atoms by up to 0.64 Å.", "A start with parallel spins that is relaxed from this order's structure ends 30 meV per Ni above it. So the larger difference holds a change of structure, and isn't only a coupling of the spins.", "The electrons with a U may settle in several states, and this is the lowest that a search found in this cell."]}}